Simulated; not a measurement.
{"formula": "MgGa2S4", "space_group": "R-3m", "property": "effective masses", "method": {"name": "r²SCAN+rVV10 without spin–orbit coupling or phonons, as the bare bands' conductivity masses, averaged over each edge's carriers at 300 K", "program": "The DFT code and BoltzTraP2 26.3.1", "known_error": "In our tests against HSE06 with spin–orbit coupling, r²SCAN's mean masses were 8% off for the electrons of 12 semiconductors and 13% off for the holes of nine, which were mostly too light."}, "notes": ["A carrier's mass is the harmonic mean over directions.", "The distance to the next band is the least at one k-point, among the states within 0.1 eV of the edge.", "Spin–orbit coupling splits a degenerate valence top, and can make the holes' density-of-states mass lighter.", "Values are capped at 50 mₑ. A heavier mass is only rough, and the interpolation's noise can make it far too light.", "The remaining notes are on the crystal's structure and ground state.", "The gap in r²SCAN+rVV10 is typically 20 to 30% too narrow, by our tests."], "structure": {"cell": {"a": 3.695, "c": 36.666}, "sites": [["Mg", "3a", 0, 0, 0], ["Ga", "6c", 0, 0, 0.2369], ["S", "6c", 0, 0, 0.1234], ["S", "6c", 0, 0, 0.2963]], "relaxed_in": "r²SCAN+rVV10", "starting_structure": "a calculated one from the Alexandria database"}, "values": {"electron_mass_mₑ": 0.24, "electron_masses_by_direction_mₑ": {"in the ab plane": 0.2, "along c": 0.37}, "electron_density_of_states_mass_mₑ": 0.24, "effective_density_of_conduction_states_at_300_K_per_cm3": 2.9e+18, "conduction_bottom_at": "Γ", "distance_to_the_next_conduction_band_eV": 0.44, "hole_mass_mₑ": 2.5, "hole_masses_by_direction_mₑ": {"in the ab plane": 1.7, "along c": "over 50"}, "hole_density_of_states_mass_mₑ": 5.8, "effective_density_of_valence_states_at_300_K_per_cm3": 3.5e+20, "valence_top_at": "Γ", "distance_to_the_next_valence_band_eV": 0.0}, "ground_state": {"method": "r²SCAN+rVV10", "program": "dft", "energy_above_hull_meV_per_atom": 10, "magnetic_order": "none"}, "notes_on_the_results": {"notes": ["Holes, whose edge lies at Γ: 1.69 mₑ in the ab plane and 370 along c, with a harmonic mean of 2.53. Their density-of-states mass, with all bands and valleys, is 5.80 mₑ. Two bands meet at the edge.", "The remaining notes are on the crystal's structure and ground state.", "The crystal lies 10 meV per atom above another structure of this formula, one from the Materials Project in space group C2/c."]}, "run_times": {"this_property": ["r²SCAN+rVV10 single point with band energies, 3 runs (7 atoms, 100 k-points): from 6 s (bands at 1 k-point) to 11 s (bands at 60 k-points) on 4 vCPUs (AMD EPYC), summing to 26 s.", "r²SCAN+rVV10 single point with band energies, 4 runs (7 atoms, 100 k-points): from 7 s (bands at 169 k-points) to 10 s (bands at 251 k-points) on 16 vCPUs (AMD EPYC), summing to 33 s.", "BoltzTraP2, band interpolation and Boltzmann transport (7 atoms, 6 bands, 501 irreducible k-points): 22 s on 4 vCPUs (Intel Xeon).", "Together these used 12 vCPU-minutes."]}}